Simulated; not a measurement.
{"formula": "Lu2Sn2O7", "space_group": "Fd-3m", "property": "a calculation that gave no result", "of": {"calculation": "a search for hops in a learned potential", "settings": {"ion": "Lu", "by": "interstitial"}}, "method": {"name": "a search for hops in a learned potential, for the crystal as relaxed in r²SCAN", "program": "UPET 0.3.1, and the DFT code"}, "notes": ["The remaining notes are on the crystal's structure and ground state.", "The gap in r²SCAN is typically 20 to 30% too narrow, by our tests."], "caution": "Some of these results are doubtful; see the notes after them.", "structure": {"origin_choice": 2, "cell": {"a": 10.3}, "sites": [["Lu", "16c", 0, 0, 0], ["Sn", "16d", 0.5, 0.5, 0.5], ["O", "8a", 0.125, 0.125, 0.125], ["O", "48f", 0.4098, 0.125, 0.125]], "relaxed_in": "r²SCAN", "starting_structure": "a calculated one from the Materials Project"}, "ground_state": {"method": "r²SCAN", "program": "dft", "energy_above_hull_meV_per_atom": 0, "magnetic_order": "none"}, "notes_on_the_results": {"notes": ["No barrier is given for interstitial Lu, since the search in the learned potential failed to reach the saddle of a hop that may decide the barrier, and a second search, in PET-OMat, gave no sound path either. So DFT had no sound path to calculate. The search ran in the learned potential PET-MAD, in a supercell of 88 atoms that repeats every 10.3 Å, with the crystal's lattice held. The interstitial and its saddles were then relaxed again in a cell of 176 atoms (14.6 Å), whose energies are given. The potential has no notion of charge. The interstitial is at (0.01, 0.01, 0.24), with 7 O at 2.17 to 2.27 Å and 3 Sn at 2.88 Å. Energies are counted from the interstitial's lowest form. The lowest hops are one in which 2 atoms move together, by 2.50 and 2.50 Å, with its saddle at 1.24 eV (1.84 in the smaller cell); one in which 2 atoms move together, by 4.34 and 2.50 Å, at 2.06 eV; one in which 2 atoms move together, by 2.51 and 2.51 Å, at 3.02 eV. Of 7 candidate hops, 3 were followed to a saddle. As the potential relaxes them, without DFT, the hops that it followed to a saddle cross the crystal in the (1 1 −1) plane at 1.24 eV, which fails a check and may be far off. That figure doesn't count as a value. Halfway along, and roughly relaxed by the potential in the smaller cell, one hop whose saddle wasn't reached lies at 0.41 eV. The search broke down there, so that is no result. Its band had its highest image at 19.65 eV when given up, which is no result either. The search was then repeated with PET-OMat as the potential. As the potential relaxes them, without DFT, the hops that it followed to a saddle cross the crystal in all three directions at 2.97 eV, which is at best an upper limit. That figure doesn't count as a value. Halfway along, and roughly relaxed by the potential in the smaller cell, one hop whose saddle wasn't reached lies at 0.22 eV. The search broke down there, so that is no result. Its band had its highest image at 2.49 eV when given up, which is no result either. Every barrier, place, length and energy here, but the perfect crystal's, comes from structures that the learned potential relaxed and DFT didn't. Fixed settings of the search for hops, unless a run says otherwise: BFGS relaxes the defect's forms to 0.015 eV/Å or for 150 steps, whichever comes first. A band starts with 5 to 9 images between its ends, and has springs of 1 eV/Å² and the improved tangent. FIRE moves it to 0.3 eV/Å or for 25 steps, and then, with its top image climbing and looser limits for the others, to 0.04 eV/Å or for 80 steps. A band that passes a resting place is split there. A top image that hasn't settled is then moved on its own, by BFGS. A hop is given up if its ends relax to other places, if over 0.12 eV/Å is left on its top image, or if an atom jumps over 2.2 Å between images. In a larger cell BFGS relaxes each form and saddle to 0.01 eV/Å or for 110 steps, with a saddle kept from moving along its band. Any band still running 120 minutes into the search is stopped, and so is any relaxation at 180 minutes. Within one search, any second potential only recalculates the energies, with no atom moved, and its figures aren't given here.", "In hindsight, the atoms don't move in step in the hop whose moves are 4.34 and 2.50 Å, though they're said to move together. At the top of its path, at least one of them has under a third of the fastest one's pace, for the length of its move."]}, "run_times": {"this_calculation": ["The learned potential PET-MAD, relaxations and nudged elastic bands for an interstitial's hops (89 atoms, at least 3 paths, minima and saddles relaxed again with 177 atoms): 37 min on 16 vCPUs (Intel Xeon).", "The learned potential PET-OMat, relaxations and nudged elastic bands for an interstitial's hops (89 atoms, at least 1 path, minima and saddles relaxed again with 177 atoms): 10 min on 16 vCPUs (Intel Xeon).", "Together these used 13 vCPU-hours."]}}